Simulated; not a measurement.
{"formula": "Sc4CTe2Se", "space_group": "P2/m", "property": "orbital make-up of the electronic states", "method": {"name": "r²SCAN, with Löwdin's projections of the states", "program": "our DFT code", "known_error": "In our tests on 61 crystals, our DFT code and VASP agreed within 0.05 eV on a centre and 1 point on a share nine times in ten, but another choice of orbitals often changes a share by 10 to 60% of itself, and typically moves a centre by 0.1 eV, or by 0.3 for an early metal's d and 0.7 for a metal's p."}, "notes": ["Our DFT code projects the states on free atoms' orbitals, made orthogonal by Löwdin's method, and our own script averages over energy, so counts and shares are approximate.", "A shell's centre is the mean energy of the middle 80% of its filled states, over all its element's atoms, and its marks are the means around their 10% and 90% points. Its count includes its share of the bonds, so a formally empty shell has one too.", "Energies are from the Fermi level, and states are counted down to −17 eV. A shell may have gaps between its marks, so its centre is a mean and needn't be a level. Weight in a distant band can pull a mark far out, and the centre too.", "Densities of states are of both spins, and are converged to about 5%, except beside narrow peaks and in dips. Those at the Fermi level are averaged over about 0.1 eV, so beside a steep edge they take in its tail.", "The rest of the states lies in shells that aren't named, such as most elements' outer s, or in no orbital, as between the atoms. Most metals' empty p shells aren't projected on, so their neighbours' counts and shares take in part of that weight.", "The d shell of Sc is wide enough to take in part of the neighbours' states, so its weight in the filled states and at the Fermi level can be too high.", "These states are calculated without spin–orbit coupling, which would split Se 4p and Te 5p."], "structure": {"cell": {"a": 6.697, "b": 3.771, "c": 6.918, "beta": 108.47}, "sites": [["Sc", "2m", 0.2224, 0, 0.8052], ["Sc", "2n", 0.1982, 0.5, 0.1895], ["C", "1a", 0, 0, 0], ["Te", "1f", 0, 0.5, 0.5], ["Te", "1g", 0.5, 0, 0.5], ["Se", "1e", 0.5, 0.5, 0]], "relaxed_in": "r²SCAN", "starting_structure": "a calculated one from the Alexandria database"}, "values": {"filled_shells": {"Sc 3d": {"electrons_per_atom": 1.9, "centre_eV": -2.83, "lower_mark_eV": null, "upper_mark_eV": -0.3}, "C 2p": {"electrons_per_atom": 3.5, "centre_eV": -2.61, "lower_mark_eV": -3.7, "upper_mark_eV": -2.0}, "Te 5s": {"electrons_per_atom": 1.7, "centre_eV": -11.99, "lower_mark_eV": -13.0, "upper_mark_eV": -10.4}, "Te 5p": {"electrons_per_atom": 4.7, "centre_eV": -3.59, "lower_mark_eV": -5.5, "upper_mark_eV": -1.7}, "Se 4p": {"electrons_per_atom": 4.7, "centre_eV": -4.98, "lower_mark_eV": -6.0, "upper_mark_eV": -3.3}}, "states_at_the_fermi_level_per_eV_per_atom": 0.39, "mean_states_per_eV_per_atom_in_ranges_from_the_fermi_level": {"−1.5 to 0 eV": 0.24, "−0.3 to 0 eV": 0.42, "0 to 0.3 eV": 0.31, "0 to 1.5 eV": 0.65}, "shares_at_the_fermi_level_percent": {"Sc 3d": 86, "Te 5p": 5, "C 2p": 2, "Se 4p": 1, "the rest": 5}, "states_at_the_fermi_level_per_eV_per_atom_of_its_element": {"Sc 3d": 0.67, "C 2p": 0.048, "Te 5s": 0.003, "Te 5p": 0.084, "Se 4p": 0.04}}, "ground_state": {"method": "r²SCAN", "program": "our DFT code", "energy_above_hull_meV_per_atom": 53, "magnetic_order": "none"}, "notes_on_the_results": {"notes": ["Part of Sc 3d lies far down, among the s bands, which pull its lower mark down to −7.9 eV, so that isn't given as a value.", "Within 1.5 eV of the Fermi level the density of states, per eV and atom and averaged over about 0.1 eV, is highest (1.12) at the upper end of that range. Within 1.5 eV of the Fermi level it is lowest (0.14) at −1.15 eV."]}, "run_times": {"this_property": ["Our DFT code, r²SCAN single point with density of states (8 atoms, 360 k-points, 1,870-point k-mesh for the density of states): 25 s on 16 vCPUs (AMD EPYC)."]}}